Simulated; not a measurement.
{"formula": "CaIn4Sn", "space_group": "Cmcm", "property": "plasma frequency and Fermi velocity", "method": {"name": "r²SCAN", "program": "The DFT code and BoltzTraP2 26.3.1", "known_error": "In our tests on 28 metals, its plasma frequencies missed the measured ones by 13% in the median and were mostly too high, most of all in the magnets Fe and FeSn, at 1.7 and 2.6 times the measured."}, "notes": ["BoltzTraP2 interpolated the bands from 5388 irreducible k-points. The sums over the Fermi surface are at 300 K, without spin–orbit coupling. The plasma frequency is Drude's, unscreened. All electrons are taken to have one mean free path λ, which isn't calculated. Correlations that make electrons heavier are left out.", "The remaining notes are on the crystal's structure and ground state.", "r²SCAN puts grey tin, the reference for Sn, about 0.1 eV per atom too far below white tin, the metal (against the real difference in Mehl et al., arXiv:2010.07168). So a metal's formation energy can be about 0.1 eV too high for each Sn atom, as our fit to measured intermetallics also finds, with a wide scatter. That changes its energy above the hull only where elemental Sn is a competing phase."], "values": {"plasma_frequency_eV": 5.82, "rms_fermi_velocity_1e5_m_per_s": 8.43, "resistivity_times_mean_free_path_1e-16_ohm_m2": 13.2, "lowest_plasma_frequency_eV": 5.23, "highest_plasma_frequency_eV": 6.21, "resistivity_times_mean_free_path_along_best_axis_1e-16_ohm_m2": 11.8, "resistivity_times_mean_free_path_along_worst_axis_1e-16_ohm_m2": 15.4}, "structure": {"cell": {"a": 6.44, "b": 18.159, "c": 5.405}, "sites": [["Ca", "4c", 0, 0.1227, 0.25], ["In", "8g", 0.2474, 0.4548, 0.25], ["In", "8g", 0.2528, 0.2866, 0.25], ["Sn", "4c", 0, 0.6094, 0.25]], "relaxed_in": "r²SCAN", "starting_structure": "a calculated one from the Alexandria database"}, "ground_state": {"method": "r²SCAN", "program": "dft", "energy_above_hull_meV_per_atom": 64, "magnetic_order": "none"}, "notes_on_the_results": {"notes": ["The plasma frequency is 6.21 eV along a, 5.97 along c and 5.23 along b, with a root mean square of 5.82. On their own k-mesh, these sums have 0.48 states per eV and atom at the Fermi level.", "The resistivity times λ is 11.8 × 10⁻¹⁶ Ω m² along c, 12.7 along a and 15.4 along b, with a harmonic mean of 13.2."]}, "run_times": {"this_property": ["r²SCAN single point with band energies, 13 runs (12 atoms, 168 k-points): from 7 s (bands at 51 k-points) to 87 s (bands at 1,796 k-points) on 16 vCPUs, summing to 8.5 min.", "BoltzTraP2, band interpolation and Boltzmann transport, 5 runs (12 atoms, 9 bands): from 7 s (51 irreducible k-points) to 28 s (1,962 irreducible k-points) on 4 vCPUs (AMD EPYC), summing to 70 s.", "BoltzTraP2, band interpolation and Boltzmann transport (12 atoms, 9 bands, 5,388 irreducible k-points): 2.0 min on 32 vCPUs (AMD EPYC).", "Together these used 3.4 vCPU-hours."]}}